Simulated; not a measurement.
{"formula": "Zn4B6O12S", "space_group": "I-43m", "property": "refractive index and optical absorption", "method": {"name": "r²SCAN by independent particles, moved to HSE06's gap, without excitons, local fields, phonons or spin–orbit coupling", "program": "dft", "known_error": "In our tests on 54 crystals with direct gaps over 1.2 eV, it missed the refractive index measured below the gap by 3% on average, while Abbe numbers were about a quarter too high, and absorption near the edge was often only half the measured."}, "notes": ["The onsets share the error of HSE06's gap. In our tests on 19 crystals other than halides to which it gave over 6 eV, HSE06 missed the measured gap, mostly an edge of absorption, by 0.65 eV on average, and was usually too narrow.", "The remaining notes are on the crystal's structure and ground state.", "The gap in r²SCAN is typically 20 to 30% too narrow, by our tests."], "values": {"refractive_index_at_long_wavelengths": 1.77, "electronic_permittivity": 3.12, "refractive_index_at_589_nm": 1.79, "abbe_number": 62, "onset_of_direct_absorption_at_1_per_μm_eV": 6.55, "onset_above_band_gap_eV": 0.01, "onset_of_direct_absorption_at_10_per_μm_eV": 7.05, "direct_absorption_at_589_nm_per_μm": 0, "efficiency_of_an_ideal_solar_cell_0.5_μm_thick_by_direct_absorption_percent": 0.0}, "structure": {"cell": {"a": 7.622}, "sites": [["Zn", "8c", 0.1711, 0.1711, 0.1711], ["B", "12d", 0.25, 0.5, 0], ["O", "24g", 0.1429, 0.1429, 0.425], ["S", "2a", 0, 0, 0]], "relaxed_in": "r²SCAN", "starting_structure": "a measured one from the Crystallography Open Database"}, "ground_state": {"method": "r²SCAN", "program": "dft", "energy_above_hull_meV_per_atom": 0, "magnetic_order": "none"}, "notes_on_the_results": {"notes": ["Every transition is moved up by 1.18 eV, which makes the least direct gap 6.54 eV, as in HSE06. That is also its band gap.", "The transition across r²SCAN's least direct gap, at Γ, is allowed: its Kane energy 2|p|²/m is 5.4 eV, as a mean over polarisations. That is summed over the 3 transitions within about 0.03 eV of the lowest.", "Up to 14 eV, the mean ε₂, smoothed, has 5 peaks, of which the lowest in energy and the most prominent are 2.1 at 7.8 eV, 3.9 at 8.6 eV, 4.3 at 10.0 eV and 4.0 at 13.6 eV."]}, "run_times": {"this_property": ["HSE06 single point with band energies (23 atoms, 3×3×3 k-mesh, bands at 2 k-points): 24 s on 16 vCPUs (AMD EPYC).", "r²SCAN single point with independent-particle optics, 2 runs (23 atoms, 5×5×5 k-mesh): 9 s (1 k-point for the optics, 38 empty bands) and 74 s (55 empty bands) on 4 vCPUs (AMD EPYC).", "Together these used 12 vCPU-minutes."]}}